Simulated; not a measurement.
{"formula": "Ag2Ni3F8", "space_group": "C2/m", "property": "dielectric response", "method": {"name": "r²SCAN+U (U = 2.4 eV on Ni) finite displacements for the vibrations and the Born charges, by forces and Berry phases, and HSE06 perturbation theory for the electronic permittivity, at 0 K, in its magnetic order", "program": "dft", "known_error": "In our tests of this method on magnetic insulators in which HSE06 gave a value, most of them with a U, the electronic permittivity was typically 5% from the measured one (12 crystals, whose mean errors reached 10%), and the static one typically 7% (15, many measured at room temperature, whose mean errors reached 21%)."}, "notes": ["Perturbation theory here doesn't take r²SCAN with spin, so the electronic permittivity is HSE06's, on the same structure.", "The indices and the reflectance, at normal incidence, hold well below the gap and above the vibrations, and the polarisability is by Clausius and Mossotti's relation. A single permittivity is a mean over directions, and the single index and the reflectance follow from the mean electronic permittivity. The principal indices are listed lowest first, and the birefringence is their spread.", "Tensors have x along a and y in the plane of a and b, and a Born tensor is that of the atom at its site's listed position, with a row for each direction of the field. An element's sites are numbered in the structure's order.", "The listed frequencies are harmonic, at Γ and transverse, with each degenerate set given once. Stability away from Γ wasn't calculated.", "The remaining notes are on the crystal's structure and ground state.", "In our tests on five chlorides and bromides, the gap in r²SCAN with a U was up to 1.5 eV too narrow. We have tested no fluoride, whose gap may be several eV too narrow.", "r²SCAN+U can choose the wrong magnetic order, or give one to a crystal that really has none."], "caution": "The crystal's structure or ground state is in some doubt; see the notes after the results.", "structure": {"cell": {"a": 11.56, "b": 6.119, "c": 5.25, "beta": 71.99}, "sites": [["Ag", "4i", 0.2733, 0, 0.1621], ["Ni", "2a", 0, 0, 0], ["Ni", "4h", 0, 0.2567, 0.5], ["F", "4i", 0.0946, 0, 0.5998], ["F", "4i", 0.3985, 0, 0.4399], ["F", "8j", 0.0989, 0.2242, 0.1148]], "relaxed_in": "r²SCAN+U (U = 2.4 eV on Ni)", "starting_structure": "a calculated one from the Alexandria database"}, "values": {"static_permittivity": 5.3, "electronic_permittivity": 2.43, "ionic_permittivity": 2.87, "refractive_index": 1.56, "principal_refractive_indices": [1.551, 1.561, 1.564], "birefringence": 0.013, "reflectance_below_the_gap": 0.048, "electronic_polarisability_Å3_per_formula_unit": 13.6, "static_permittivity_tensor": [[4.84, 0, -0.1], [0, 5.52, 0], [-0.1, 0, 5.53]], "electronic_permittivity_tensor": [[2.41, 0, 0], [0, 2.45, 0], [0, 0, 2.44]], "born_charges_e": [{"site": "Ag", "mean": 1.35, "tensor": [[1.61, 0, -0.07], [0, 1.21, 0], [-0.1, 0, 1.24]]}, {"site": "Ni1", "mean": 2.06, "tensor": [[1.97, 0, 0.47], [0, 1.97, 0], [0.39, 0, 2.26]]}, {"site": "Ni2", "mean": 2.04, "tensor": [[1.66, 0, -0.1], [0, 2.33, 0], [0, 0, 2.13]]}, {"site": "F1", "mean": -1.11, "tensor": [[-0.9, 0, 0.08], [0, -1.12, 0], [0.04, 0, -1.32]]}, {"site": "F2", "mean": -1.08, "tensor": [[-1.22, 0, -0.27], [0, -1.26, 0], [-0.3, 0, -0.77]]}, {"site": "F3", "mean": -1.11, "tensor": [[-1.07, -0.19, 0.07], [-0.19, -1.07, 0], [0.09, 0.01, -1.2]]}], "infrared_active_frequencies_cm-1": [78, 91, 120, 155, 173, 198, 208, 243, 274, 285, 294, 357, 363, 381, 387, 399, 425, 427], "permittivity_that_each_adds": [0.31, 0.37, 0.21, 0.21, 0.09, 0.02, 0.07, 0.12, 0.03, 0.11, 0.11, 0.3, 0.33, 0.21, 0.13, 0.08, 0.16, 0.01], "other_optical_frequencies_cm-1": [66, 80, 94, 125, 147, 162, 178, 242, 260, 260, 298, 322, 323, 361, 386, 390, 430, 454], "highest_polar_longitudinal_frequency_cm-1": 491}, "ground_state": {"method": "r²SCAN+U", "program": "dft", "energy_above_hull_meV_per_atom": 44, "magnetic_order": "ferromagnetic", "kind_of_order_is_decided_in_this_method": false}, "notes_on_the_results": {"notes": ["Of the 2.87 that the ions add to the mean permittivity, 0.37 comes from the vibration at 91 cm⁻¹ (kinetic energy 54% Ag, 23% F and 23% Ni), 0.33 from that at 363 cm⁻¹ (69% F and 31% Ni) and 0.31 from that at 78 cm⁻¹ (56% Ag, 27% Ni and 17% F). The polar vibrations' mean frequency, weighted by what each adds and taken over inverse squares, is 143 cm⁻¹.", "The lowest optical vibration's kinetic energy is 80% Ag, and the highest one's 91% F.", "The structure's symmetry forbids piezoelectricity.", "For comparison, the crystal was relaxed again and calculated wholly in PBEsol, with a U of 6.2 eV on Ni. Its volume there is the same. Its gap on the k-mesh is then 1.93 eV. That gives a mean electronic permittivity of 2.77 and a static one of 5.90, with the lowest vibration at 66 cm⁻¹. That relaxation, and any run in PBEsol with phonons or Berry phases, count in this record's times, but not in its values.", "The remaining notes are on the crystal's structure and ground state.", "The crystal's relaxation moved far from the starting structure.", "The magnetic order is undecided, since the lowest states are too close to rank with confidence.", "The gap depends on the order: in r²SCAN+U and on the same k-points, another state, with opposed spins and no net moment, has a gap that is 0.11 eV wider."]}, "run_times": {"this_property": ["r²SCAN+U finite-difference Γ-point phonons with their ground state (13 atoms, 100 k-points, spin-polarised): 7.1 min on 16 vCPUs (Intel Xeon).", "r²SCAN+U single point with Berry-phase polarisation, 24 runs (13 atoms, 150 k-points, spin-polarised): 13 to 66 s each on 16 vCPUs, summing to 15 min.", "HSE06 single point (13 atoms, 30 k-points, spin-polarised): 34 s on 16 vCPUs (Intel Xeon).", "HSE06 DFPT permittivity and Born charges with their ground state (13 atoms, 30 k-points, further k-points of its own for the field's response, spin-polarised): 15 min on 16 vCPUs (Intel Xeon).", "PBEsol+U single point (13 atoms, 60 k-points, spin-polarised): 11 s on 4 vCPUs (AMD EPYC).", "PBEsol+U relaxation, 2 runs (13 atoms, spin-polarised): 12 s (60 k-points, 7 steps) and 18 s (216 k-points, 2 steps) on 16 vCPUs (AMD EPYC).", "PBEsol+U single point with band energies, 2 runs (13 atoms, 216 k-points, spin-polarised): 8 s (bands at 10 k-points) and 21 s (bands at 110 k-points) on 16 vCPUs (AMD EPYC).", "PBEsol+U DFPT Γ-point phonons, permittivity and Born charges with their ground state (13 atoms, 84 k-points, further k-points of its own for the field's response, spin-polarised): 89 s on 16 vCPUs (AMD EPYC).", "Together these used 11 vCPU-hours."]}}